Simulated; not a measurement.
{"series": "The ions of ZrF₄₋ₙ(NMe2)ₙ, in the gas", "what_changes": "the number of F ligands that NMe2 replaces, n", "about": "These values are gathered from the members' own records, and the series may have further members that aren't given here. A pair of members is compared in the methods that have both. The methods disagree on it if two put it in opposite orders, each by more than any stated margin, and it's otherwise too close to tell if one is within that margin. Signs are counted likewise. A percentage is null where the mean size is within the margin. Agreement between methods doesn't show that they're right.", "quantities": [{"quantity": "the vertical ionisation energy, in eV", "methods_and_checks": ["Single points in PySCF, in a triple-zeta basis with diffuse functions (quadruple zeta for CCSD(T)), on ωB97X-D3(BJ) structures, with a shared spin–orbit shift and, unless the value is vertical, zero-point energy. A member may never have been made. The check that follows covers only the members that are marked as within it. On 24 measured vertical ionisation energies of transition metals' compounds (d⁰ and d¹⁰ halides and oxides, metallocenes and two carbonyls), ωB97M-V is off by a mean of 0.22 eV (2.3%), which passes the limit of 5% that was set beforehand, as do its trends."], "members": [{"member": "ZrF4", "note": "It's within the check.", "ωB97M-V": 15.06, "PBE0-D3(BJ)": 14.48, "r²SCAN-D4": 13.85, "B2GP-PLYP-D3(BJ)": 15.05, "CCSD(T)": 15.37}, {"member": "ZrF3(NMe2)", "ωB97M-V": 9.12, "PBE0-D3(BJ)": 9.0, "r²SCAN-D4": 8.87, "B2GP-PLYP-D3(BJ)": 9.17, "CCSD(T)": 9.26}, {"member": "ZrF2(NMe2)2", "ωB97M-V": 8.39, "PBE0-D3(BJ)": 8.22, "r²SCAN-D4": 7.98, "B2GP-PLYP-D3(BJ)": 8.39}, {"member": "Zr(NMe2)4", "ωB97M-V": 7.52, "PBE0-D3(BJ)": 7.03, "r²SCAN-D4": 6.68, "B2GP-PLYP-D3(BJ)": 7.3}], "agreement": {"margin": 0.05, "all methods": {"on_each_member's_sign": {"agree": 4, "disagree": 0}, "on_each_pair's_order": {"agree": 6, "disagree": 0}}, "PBE0-D3(BJ) against ωB97M-V": {"on_each_member's_sign": {"agree": 4, "disagree": 0}, "on_each_pair's_order": {"agree": 6, "disagree": 0}, "mean_difference": -0.34, "mean_absolute_difference_as_percent_of_the_mean_size": 3.4, "mean_absolute_difference_in_changes_between_members_as_percent_of_their_mean_size": 7.3}, "r²SCAN-D4 against ωB97M-V": {"on_each_member's_sign": {"agree": 4, "disagree": 0}, "on_each_pair's_order": {"agree": 6, "disagree": 0}, "mean_difference": -0.678, "mean_absolute_difference_as_percent_of_the_mean_size": 6.8, "mean_absolute_difference_in_changes_between_members_as_percent_of_their_mean_size": 14.2}, "B2GP-PLYP-D3(BJ) against ωB97M-V": {"on_each_member's_sign": {"agree": 4, "disagree": 0}, "on_each_pair's_order": {"agree": 6, "disagree": 0}, "mean_difference": -0.045, "mean_absolute_difference_as_percent_of_the_mean_size": 0.7, "mean_absolute_difference_in_changes_between_members_as_percent_of_their_mean_size": 3.5}, "CCSD(T) against ωB97M-V": {"on_each_member's_sign": {"agree": 2, "disagree": 0}, "on_each_pair's_order": {"agree": 1, "disagree": 0}, "mean_difference": 0.225, "mean_absolute_difference_as_percent_of_the_mean_size": 1.9, "mean_absolute_difference_in_changes_between_members_as_percent_of_their_mean_size": 2.9}}}, {"quantity": "the adiabatic ionisation energy, in eV", "methods_and_checks": ["Single points in PySCF, in a triple-zeta basis with diffuse functions (quadruple zeta for CCSD(T)), on ωB97X-D3(BJ) structures, with a shared spin–orbit shift and, unless the value is vertical, zero-point energy. A member may never have been made. Each ion has the lowest form that any start reached. Other isomers weren't searched for, and may lie lower. The check that follows covers only the members that are marked as within it. On 23 measured adiabatic ionisation energies of transition metals' compounds (small oxides, carbonyls, Cp compounds and three monofluorides), ωB97M-V is off by a mean of 0.22 eV (2.9%), which passes the limit of 5% that was set beforehand, as do its trends."], "members": [{"member": "ZrF4", "ωB97M-V": 13.81, "PBE0-D3(BJ)": 13.65, "r²SCAN-D4": 13.46, "B2GP-PLYP-D3(BJ)": 14.03, "CCSD(T)": 14.13}, {"member": "ZrF3(NMe2)", "ωB97M-V": 8.45, "PBE0-D3(BJ)": 8.36, "r²SCAN-D4": 8.27, "B2GP-PLYP-D3(BJ)": 8.52, "CCSD(T)": 8.59}, {"member": "ZrF2(NMe2)2", "ωB97M-V": 7.65, "PBE0-D3(BJ)": 7.44, "r²SCAN-D4": 7.3, "B2GP-PLYP-D3(BJ)": 7.63}, {"member": "Zr(NMe2)4", "ωB97M-V": 6.79, "PBE0-D3(BJ)": 6.61, "r²SCAN-D4": 6.46, "B2GP-PLYP-D3(BJ)": 6.74}], "agreement": {"margin": 0.05, "all methods": {"on_each_member's_sign": {"agree": 4, "disagree": 0}, "on_each_pair's_order": {"agree": 6, "disagree": 0}}, "PBE0-D3(BJ) against ωB97M-V": {"on_each_member's_sign": {"agree": 4, "disagree": 0}, "on_each_pair's_order": {"agree": 6, "disagree": 0}, "mean_difference": -0.16, "mean_absolute_difference_as_percent_of_the_mean_size": 1.7, "mean_absolute_difference_in_changes_between_members_as_percent_of_their_mean_size": 1.7}, "r²SCAN-D4 against ωB97M-V": {"on_each_member's_sign": {"agree": 4, "disagree": 0}, "on_each_pair's_order": {"agree": 6, "disagree": 0}, "mean_difference": -0.302, "mean_absolute_difference_as_percent_of_the_mean_size": 3.3, "mean_absolute_difference_in_changes_between_members_as_percent_of_their_mean_size": 2.4}, "B2GP-PLYP-D3(BJ) against ωB97M-V": {"on_each_member's_sign": {"agree": 4, "disagree": 0}, "on_each_pair's_order": {"agree": 6, "disagree": 0}, "mean_difference": 0.055, "mean_absolute_difference_as_percent_of_the_mean_size": 1.0, "mean_absolute_difference_in_changes_between_members_as_percent_of_their_mean_size": 4.1}, "CCSD(T) against ωB97M-V": {"on_each_member's_sign": {"agree": 2, "disagree": 0}, "on_each_pair's_order": {"agree": 1, "disagree": 0}, "mean_difference": 0.23, "mean_absolute_difference_as_percent_of_the_mean_size": 2.1, "mean_absolute_difference_in_changes_between_members_as_percent_of_their_mean_size": 3.4}}}, {"quantity": "the adiabatic electron affinity, in eV", "methods_and_checks": ["Single points in PySCF, in a triple-zeta basis with diffuse functions (quadruple zeta for CCSD(T)), on ωB97X-D3(BJ) structures, with a shared spin–orbit shift and, unless the value is vertical, zero-point energy. A member may never have been made. Each ion has the lowest form that any start reached. Other isomers weren't searched for, and may lie lower. The check that follows covers only the members that are marked as within it. On 36 measured adiabatic electron affinities of transition metals' compounds (mostly oxides and carbonyls, with only two halides), ωB97M-V is off by a mean of 0.20 eV (9.8%), which passes the limit of 12% that was set beforehand, as do its trends."], "members": [{"member": "ZrF4", "ωB97M-V": 0.55, "PBE0-D3(BJ)": 0.55, "r²SCAN-D4": 0.57, "B2GP-PLYP-D3(BJ)": 0.55, "CCSD(T)": 0.55}, {"member": "ZrF3(NMe2)", "ωB97M-V": 0.23, "PBE0-D3(BJ)": 0.2, "r²SCAN-D4": 0.25, "B2GP-PLYP-D3(BJ)": 0.19, "CCSD(T)": 0.25}, {"member": "ZrF2(NMe2)2", "note": "In ωB97M-V the anion lies above the neutral and a free electron, so it's at best metastable.", "ωB97M-V": -0.02, "PBE0-D3(BJ)": -0.08, "r²SCAN-D4": 0.0, "B2GP-PLYP-D3(BJ)": -0.09}, {"member": "Zr(NMe2)4", "note": "In ωB97M-V the anion lies above the neutral and a free electron, so it's at best metastable.", "ωB97M-V": -0.39, "PBE0-D3(BJ)": -0.37, "r²SCAN-D4": -0.34, "B2GP-PLYP-D3(BJ)": -0.56}], "agreement": {"margin": 0.05, "all methods": {"on_each_member's_sign": {"agree": 3, "disagree": 0, "too_close_to_tell": 1}, "on_each_pair's_order": {"agree": 6, "disagree": 0}}, "PBE0-D3(BJ) against ωB97M-V": {"on_each_member's_sign": {"agree": 3, "disagree": 0, "too_close_to_tell": 1}, "on_each_pair's_order": {"agree": 6, "disagree": 0}, "mean_difference": -0.0175, "mean_absolute_difference_as_percent_of_the_mean_size": 9.2, "mean_absolute_difference_in_changes_between_members_as_percent_of_their_mean_size": 8.8}, "r²SCAN-D4 against ωB97M-V": {"on_each_member's_sign": {"agree": 3, "disagree": 0, "too_close_to_tell": 1}, "on_each_pair's_order": {"agree": 6, "disagree": 0}, "mean_difference": 0.0275, "mean_absolute_difference_as_percent_of_the_mean_size": 9.2, "mean_absolute_difference_in_changes_between_members_as_percent_of_their_mean_size": 2.9}, "B2GP-PLYP-D3(BJ) against ωB97M-V": {"on_each_member's_sign": {"agree": 3, "disagree": 0, "too_close_to_tell": 1}, "on_each_pair's_order": {"agree": 6, "disagree": 0}, "mean_difference": -0.07, "mean_absolute_difference_as_percent_of_the_mean_size": 23.5, "mean_absolute_difference_in_changes_between_members_as_percent_of_their_mean_size": 17.6}, "CCSD(T) against ωB97M-V": {"on_each_member's_sign": {"agree": 2, "disagree": 0}, "on_each_pair's_order": {"agree": 1, "disagree": 0}, "mean_difference": 0.01, "mean_absolute_difference_as_percent_of_the_mean_size": 2.6, "mean_absolute_difference_in_changes_between_members_as_percent_of_their_mean_size": 6.2}}}, {"quantity": "the peak of the total cross section for ionisation by electrons, in Å²", "methods_and_checks": ["The binary-encounter-Bethe (BEB) model, on PySCF's Hartree–Fock orbitals with its threshold moved to DFT's ionisation energy, or on G₀W₀'s levels from ωB97X-D3(BJ). Both have core potentials beyond Ne. On 1 measured peak cross section of a transition metal's compound, BEB on Hartree–Fock's levels is off by 0.30 Å² (2.0%), but that is too few to judge."], "members": [{"member": "ZrF4", "BEB on Hartree–Fock's levels": 7.57, "BEB on G₀W₀'s levels": 8.35}, {"member": "ZrF3(NMe2)", "BEB on Hartree–Fock's levels": 13.1, "BEB on G₀W₀'s levels": 15.4}, {"member": "ZrF2(NMe2)2", "BEB on Hartree–Fock's levels": 20.1, "BEB on G₀W₀'s levels": 23.3}, {"member": "Zr(NMe2)4", "BEB on Hartree–Fock's levels": 35.9, "BEB on G₀W₀'s levels": 41.2}], "agreement": {"BEB on G₀W₀'s levels against BEB on Hartree–Fock's levels": {"on_each_member's_sign": {"agree": 4, "disagree": 0}, "on_each_pair's_order": {"agree": 6, "disagree": 0}, "mean_difference": 2.9, "mean_absolute_difference_as_percent_of_the_mean_size": 15.1, "mean_absolute_difference_in_changes_between_members_as_percent_of_their_mean_size": 15.7}}}, {"quantity": "the mean static electronic polarisability, in Å³", "methods_and_checks": ["ωB97M-V without its VV10 term, in PySCF, with all electrons in x2c-TZVPPall and diffuse functions. The polarisability is the electronic part alone, from the dipole in small static fields. The check that follows covers only the members that are marked as within it. On 16 measured polarisabilities (of hydrides, halides, three metallocenes and OsO4), ωB97M-V is off by a mean of 0.31 Å³ (3.6%), which passes the limit of 6% that was set beforehand, as do its trends."], "members": [{"member": "ZrF4", "ωB97M-V": 5.2}, {"member": "ZrF3(NMe2)", "ωB97M-V": 10.7}, {"member": "ZrF2(NMe2)2", "ωB97M-V": 16.3}, {"member": "Zr(NMe2)4", "ωB97M-V": 27.8}]}]}